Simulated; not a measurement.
{"formula": "Ba3TiS5", "space_group": "I4/mcm", "property": "vacancy", "of": {"defect": "Ba vacancy", "site": ["Ba", "8h", 0.1612, 0.6612, 0], "charge": 0}, "method": {"name": "r²SCAN+rVV10 supercell, relaxed in a fixed cell", "program": "dft", "known_error": "In 25 pure metals the vacancy's energy was 0.3 eV from the measured one on average and up to 1.1 eV off, and five vacancies other than O's in compounds with a gap were 0.2 to 1.1 eV too low; no alloy or metallic compound was checked, and of magnetic compounds only two oxides, whose O vacancies were 0.3 and 0.9 eV too high."}, "notes": ["It is in a supercell of 72 atoms that repeats every 11.9 Å.", "In the compound the chemical potential of Ba is at most its element's, and wherever it is lower, the vacancy costs less by as much.", "Only the neutral defect was calculated, though in a crystal with a gap a charged one may cost less.", "An element's sites are numbered in the order in which the structure lists them.", "The remaining notes are on the crystal's structure and ground state.", "The gap in r²SCAN+rVV10 is typically 20 to 30% too narrow, by our tests."], "values": {"formation_energy_with_its_atom_put_in_its_element_eV": 6.61, "element_as": "bcc Ba (space group Im-3m)", "change_of_net_moment_muB": 0.0}, "structure": {"cell": {"a": 8.421, "c": 13.869}, "sites": [["Ba", "4a", 0, 0, 0.25], ["Ba", "8h", 0.1612, 0.6612, 0], ["Ti", "4b", 0, 0.5, 0.25], ["S", "4c", 0, 0, 0], ["S", "16l", 0.1492, 0.6492, 0.3478]], "relaxed_in": "r²SCAN+rVV10", "starting_structure": "a measured one from the Crystallography Open Database"}, "ground_state": {"method": "r²SCAN+rVV10", "program": "dft", "energy_above_hull_meV_per_atom": 0, "magnetic_order": "none"}, "notes_on_the_results": {"notes": ["Of the sites that DFT relaxed, the cheapest is Ba2. With no atom moved, it would take 7.37 eV in a run without spin, and perhaps far less with spin. In the unrelaxed cell, electrons or holes crowd the bands, for which our own rough estimate has taken 0.36 eV off. Without such corrections, relaxing gains 1.12 eV.", "Relaxing moves the nearest atoms: 8 S by between 0.89 Å inwards and 0.48 Å outwards. That counts only the distance from the site, and the whole move is up to 2.83 Å. The distances that shorten by 0.4 Å or more, to under 3.6 Å, are 1 S–Ti from 5.45 to 2.52 Å, 1 S–S from 3.84 to 2.10 Å, 1 S–S from 3.84 to 3.22 Å, 1 S–S from 5.79 to 3.54 Å and 1 S–S from 5.99 to 3.59 Å.", "The crystal's gap in r²SCAN+rVV10 is 1.65 eV, and the vacancy leaves no level deep in it, and no free electrons or holes.", "A learned potential (PET-OMat) gave DFT its first guesses. It also pushed the atoms around this vacancy to look for other minima, and the lowest that it reached in that way led DFT to the form that counts. Such a search can miss a still lower one. Eight further starting structures for DFT had a new bond between two of the vacancy's anions. Those gave no clearly lower form. Also relaxed: Ba2 from its first guess, 0.23 eV higher (its largest move is Ba's 0.21 Å); Ba2 from a starting structure with bonded anions, 0.34 eV higher (its largest move is S's 1.75 Å and its shortest new contact is S–S at 2.07 Å); Ba1 from its first guess, 0.73 eV higher (its largest move is S's 0.25 Å); Ba1 from a starting structure with bonded anions, 0.99 eV higher; Ba1 from a starting structure with bonded anions, 1.79 eV higher; Ba1 from a starting structure with bonded anions, 2.80 eV higher."]}, "run_times": {"this_property": ["The learned potential PET-OMat, relaxations of a supercell with a vacancy (71 atoms, 2 defect positions): 69 s on 16 vCPUs (AMD EPYC).", "r²SCAN+rVV10 relaxation in a fixed cell, 17 runs (4 k-points): from 26 s (71 atoms, 5 steps) to 80 s (71 atoms, spin-polarised, 4 steps) on 16 vCPUs, summing to 15 min.", "r²SCAN+rVV10 single point, 25 runs (71 atoms): from 14 s (4 k-points) to 61 s (4 k-points, spin-polarised) on 16 vCPUs, summing to 15 min.", "r²SCAN+rVV10 single point, 2 runs (18 atoms): 12 s (16 k-points) and 14 s (32 k-points) on 4 vCPUs (AMD EPYC).", "Together these used 8.3 vCPU-hours.", "Its runs, timed or not, include those on the perfect crystal, but not any shared ones behind its element's energy."]}}